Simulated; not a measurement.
{"formula": "Hf2TaZn6", "space_group": "P6/mmm", "property": "optical response and colour of a metal", "method": {"name": "r²SCAN", "program": "dft", "known_error": "In our tests on 21 metals, its reflectance near 633 nm missed the measured one by 4 percentage points in the median, but by 19 to 28 in copper, TiN and AuAl₂, and in an earlier test by 38 in VN."}, "notes": ["The spectrum is that of independent particles, without local fields or spin–orbit coupling. The free electrons' damping isn't calculated, but taken as 0.1 eV. The transitions between bands are smeared by 0.1 eV, and their lifetimes, which would smooth peaks and dips, are left out.", "A reflectance is a flat surface's at normal incidence, and the colour is that of its mirror reflection in daylight. They and ε are means over polarisations. The film is free-standing and has that mean ε, and the sunlight is AM1.5G. The sphere is far smaller than the wavelength, and a value for a range is a mean over photon energy.", "The lowest plasmon is taken as the first energy at which ε₁ rises through zero with an ε₂ under 2, or under 5 if that zero is sharp. The strongest peak of energy loss can lie far higher. Over 8 eV ε₁ often grazes zero, so the plasmon can be many eV wide, and another zero could have counted. Its energy hasn't been tested against measurement."], "values": {"unscreened_plasma_energy_of_free_electrons_eV": 3.79, "least_unscreened_plasma_energy_over_polarisations_eV": 3.24, "polarisation_of_plasmon_and_onset": "along c", "lowest_plasmon_eV": 16.45, "interband_onset_eV": null, "reflectance_percent": {"450 nm": 45, "550 nm": 48, "633 nm": 53, "650 nm": 53}, "permittivity_at_633_nm": {"ε1": 2.0, "ε2": 18}, "interband_ε2": {"0.5 eV": 33, "0.75 eV": 28, "1 eV": 23, "1.25 eV": 22, "1.5 eV": 21, "2 eV": 18, "3 eV": 13, "5 eV": 14}, "colour_CIELAB": {"L*": 75, "a*": 2, "b*": 3, "C*": 4}, "sunlight_absorbed_by_an_opaque_piece_percent": 48, "daylight_through_a_10_nm_film_percent": 28, "width_of_hyperbolic_range_eV": 0.0, "absorption_of_a_small_sphere_in_water_um2_per_um3": {"400 to 700 nm": 15, "700 to 1350 nm": 5.5}, "mean_interband_ε2_from_800_to_2500_nm": 24}, "structure": {"cell": {"a": 7.363, "c": 3.057}, "sites": [["Hf", "2c", "1/3", "2/3", 0], ["Ta", "1a", 0, 0, 0], ["Zn", "6k", 0.3306, 0, 0.5]], "relaxed_in": "r²SCAN", "starting_structure": "a calculated one from the Alexandria database"}, "ground_state": {"method": "r²SCAN", "program": "dft", "energy_above_hull_meV_per_atom": 66, "magnetic_order": "none"}, "notes_on_the_results": {"notes": ["The free electrons' plasma energy is 3.79 eV (3.2 across c and 4.7 along c). The plasmon is given for light polarised along c, where the crystal conducts best. That polarisation's ε₁ first rises through zero at 1.39 eV, but with an ε₂ of 23 that is too damped to count as a plasmon. The lowest zero that is sharp, or has little loss, is the plasmon at 16.45 eV.", "Up to 8 eV, the mean ε₂ of the transitions between bands has a local peak of 14 at 5.0 eV. For light polarised along c, the ε₂ of the transitions between bands is already over 1 at 0.3 eV, the lowest energy that is looked at, so no onset is given. A clear window, in which it stays under 1 just above the plasmon, is looked for only where the plasmon lies under 5 eV.", "At 633 nm, by axis, ε is 6.3 + 20i across c and −6.5 + 16i along c. Depending on the polarisation, it reflects 49% across c and 60% along c, a contrast of 10 points by the unrounded values.", "Between 0.5 and 5 eV, a small sphere of it in water absorbs with its most prominent peak at 3.60 eV, where its cross-section for each volume is 31 μm² per μm³ and ε is 1.8 + 7.1i for the polarisation that absorbs most. The sphere's plasmon needs ε₁ near −3.5 and a small ε₂.", "From 1.58 eV to 2.40 eV, ε₁ is negative for one polarisation and positive for another, and that is the widest of several such stretches. But to count as hyperbolic it has to be larger in size than ε₂ in both, and no such range is 0.05 eV wide. Within that stretch it comes nearest at 1.87 eV, where ε is 7.3 + 19i across c and −7.4 + 19i along c."]}, "run_times": {"this_property": ["r²SCAN single point with independent-particle optics (9 atoms, 504 k-points, 130 bands, k·p interpolation between the k-points): 2.0 min on 4 vCPUs (Intel Xeon)."]}}